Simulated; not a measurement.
{"formula": "BaAl4Te7", "space_group": "Pc", "property": "orbital make-up of the electronic states", "method": {"name": "r²SCAN+rVV10, with Löwdin's projections of the states", "program": "our DFT code", "known_error": "In our tests on 61 crystals, our DFT code and VASP agreed within 0.05 eV on a centre and 1 point on a share nine times in ten, but another choice of orbitals often changes a share by 10 to 60% of itself, and typically moves a centre by 0.1 eV, or by 0.3 for an early metal's d and 0.7 for a metal's p."}, "notes": ["Our DFT code projects the states on free atoms' orbitals, made orthogonal by Löwdin's method, and our own script averages over energy, so counts and shares are approximate.", "A shell's centre is the mean energy of the middle 80% of its filled states, over all its element's atoms, and its marks are the means around their 10% and 90% points. Its count includes its share of the bonds, so a formally empty shell has one too.", "Energies are from the valence-band top, and states are counted down to −17 eV. A shell may have gaps between its marks, so its centre is a mean and needn't be a level. Weight in a distant band can pull a mark far out, and the centre too.", "The shares of the highest filled and the lowest empty state are means over any states that are degenerate with them. Those within 0.3 eV can differ, since a flatter band nearby can outweigh that state.", "The rest of the states lies in shells that aren't named, such as most elements' outer s, or in no orbital, as between the atoms. At the lowest empty state it is so large that the named shells are a poor description. Most metals' empty p shells aren't projected on, so their neighbours' counts and shares take in part of that weight.", "The empty d shell of Ba is projected on for the shares, and not for the counts.", "The d shell of Ba is wide enough to take in part of the neighbours' states, so its weight in the filled states can be too high.", "These states are calculated without spin–orbit coupling, which would split Ba 5p and Te 5p.", "The remaining notes are on the crystal's structure and ground state.", "The gap in r²SCAN+rVV10 is typically 20 to 30% too narrow, by our tests.", "With spin–orbit coupling a gap in r²SCAN+rVV10 is usually too narrow, so it needn't be nearer the real one than the gap without."], "caution": "The crystal's structure or ground state is in some doubt; see the notes after the results.", "values": {"filled_shells": {"Ba 5p": {"electrons_per_atom": 6.0, "centre_eV": -13.47, "lower_mark_eV": -13.5, "upper_mark_eV": -13.4}, "Al 3p": {"electrons_per_atom": 1.8, "centre_eV": null, "lower_mark_eV": null, "upper_mark_eV": -1.3}, "Te 5s": {"electrons_per_atom": 1.7, "centre_eV": -10.51, "lower_mark_eV": -11.5, "upper_mark_eV": -6.3}, "Te 5p": {"electrons_per_atom": 4.5, "centre_eV": -1.94, "lower_mark_eV": -4.5, "upper_mark_eV": -0.4}}, "shares_within_0.3_eV_of_the_valence_band_top_percent": {"Te 5p": 89, "Ba 5d": 4, "Al 3p": 3, "Te 5s": 1, "the rest": 3}, "shares_within_0.3_eV_of_the_conduction_band_bottom_percent": {"Al 3p": 23, "Te 5p": 19, "Ba 5d": 10, "Te 5s": 8, "the rest": 39}, "shares_of_the_highest_filled_state_percent": {"Te 5p": 90, "Al 3p": 3, "Ba 5d": 2, "Te 5s": 1, "the rest": 3}, "shares_of_the_lowest_empty_state_percent": {"Te 5p": 20, "Al 3p": 19, "Te 5s": 8, "Ba 5d": 6, "the rest": 46}}, "structure": {"cell": {"a": 8.322, "b": 7.109, "c": 15.962, "beta": 121.34}, "sites": [["Ba", "2a", 0, 0.1745, 0], ["Al", "2a", 0.0797, 0.3385, 0.3267], ["Al", "2a", 0.33, 0.1393, 0.8243], ["Al", "2a", 0.5588, 0.3281, 0.308], ["Al", "2a", 0.5788, 0.487, 0.0493], ["Te", "2a", 0.0012, 0.0114, 0.78], ["Te", "2a", 0.2392, 0.4859, 0.7427], ["Te", "2a", 0.2533, 0.3973, 0.5125], ["Te", "2a", 0.4503, 0.0096, 0.2171], ["Te", "2a", 0.5817, 0.1333, 0.0108], ["Te", "2a", 0.7528, 0.4773, 0.7466], ["Te", "2a", 0.7918, 0.3413, 0.4964]], "relaxed_in": "r²SCAN+rVV10", "starting_structure": "a calculated one from the Open Quantum Materials Database"}, "ground_state": {"method": "r²SCAN+rVV10", "program": "our DFT code", "energy_above_hull_meV_per_atom": 28, "magnetic_order": "none"}, "notes_on_the_results": {"notes": ["Part of Al 3p lies far down, among the s bands, which pull its lower mark down to −10.8 eV, and can pull its centre too, which comes out at −4.53 eV, so neither is given as a value.", "The highest energy at which Ba 5p holds most of the states is −13.40 eV, and the next band begins 1.40 eV above that.", "The remaining notes are on the crystal's structure and ground state.", "The ground state's band edges weren't searched for again with spin–orbit coupling, so its gap with that may be too wide."]}, "run_times": {"this_property": ["Our DFT code, r²SCAN+rVV10 single point with density of states, 2 runs (24 atoms, 36 k-points, 224-point k-mesh for the density of states): 2.1 to 2.9 min each on 16 vCPUs (AMD EPYC).", "Of these, the runs added for the analysis of the shells (methods run: r²SCAN+rVV10) used 34 vCPU-minutes.", "Of these, the runs added for the analysis of the band edges (methods run: r²SCAN+rVV10) used 46 vCPU-minutes.", "A calculation may also rest on runs that weren't added for it."]}}